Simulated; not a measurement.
{"step": "CH3C(C)CH* → CH3CCH* + C*", "face": "NiAl(110)", "about": "Part of a network of reactions for the thermal atomic layer deposition of NiAl on itself. The slab was cut from the crystal at rev-vdW-DF2's lattice (a = 2.881 Å), and is 6.2 Å thick, with its lowest 50% of atoms held and Al and Ni outermost. In rev-vdW-DF2 it had the lowest surface energy of 8 endings of 5 low-index faces that aren't polar, each in its smallest cell, at chemical potentials midway between those of the film's equilibria with its two neighbouring solids. In rev-vdW-DF2's tests of this slab with Cl, CO and an adatom, a finer k-mesh than the energies' moved an energy of adsorption by up to 0.02 eV (1.2%), a wider cell (where the site was the same) by 0.01 eV (1.1%), and more held layers by 0.04 eV (2.9%), where the percentages are of those energies' mean size.", "method": "Plane-wave PAW DFT in our DFT code. rev-vdW-DF2 made the structures and vibrations, from starts that learned potentials proposed, and r²SCAN+rVV10, optB88-vdW and RPBE are single points on those structures. optB88-vdW is close kin to rev-vdW-DF2, so their agreement shows little, and RPBE has no dispersion, so it binds large fragments too weakly. A star marks what is adsorbed. Each fragment is alone in its cell on a clean face, where a film that grows is crowded and rough. Energies are electronic, with no zero-point energy unless they say so. The slab is Al32Ni32, with its lowest 32 atoms held, in a cell of 0.94 nm² by 22.5 Å, with a dipole correction. Its k-mesh is 2×2 shifted for structures and 3×3 for energies, which are extrapolated from a Gaussian smearing of 0.2 eV. Each energy had a search for lower electronic states. rev-vdW-DF2's also tested for a magnet, and the other methods have spin only where it found one. Wavenumbers are with the slab held still, so by the reduced mass the stretch of a bond to one of its atoms is too low, by up to about half where that atom is much the lighter. Reactants and products are each at their lowest found, and apart, from runs that aren't among those timed here. Atoms count as bonded within 1.22 times the sum of their covalent radii plus 0.1 Å, and hollows of different stacking aren't told apart.", "search": "The learned potential PET-MAD began 18 scans and 40 guesses with the bonds half made, and refined the lowest, which it also tried at 24 other places. Another learned potential climbed from 32 copies of the lowest tops. DFT tried 1 of the lowest paths, and a lower one may exist. Moves between sites and conformers are taken to be faster than the step. One calculator jumped between all these structures, which is the likely cause of any warning on its trajectory's energy.", "known_errors": ["Against 15 barriers of small molecules on Ru, Rh, Ir and NiAl, derived from measurements (three are those of functionals that match molecular beams, one of them RPBE), the mean absolute error was 0.41 eV (46% of the mean size) in rev-vdW-DF2, 0.50 (55%) in r²SCAN+rVV10, 0.35 (39%) in optB88-vdW and 0.16 (18%) in RPBE. On average rev-vdW-DF2 put the 7 from the gas 0.56 eV (77%) too low, the 5 splittings on the surface 0.29 eV (31%) too low and the 3 recombinations 0.28 eV (22%) too high. In rev-vdW-DF2, 29 differences between them of over 0.2 eV (0.87 on average) were 58% off, and 86% had the right sign. So rev-vdW-DF2 missed our pass mark (0.2 eV and 25%, with differences under 50% off and 85% right in sign). RPBE met it. Trends between faces are barely tested. No measured case had a halogen, a precursor or a large ligand, or was on Mo or a silicide.", "A random 162 steps were searched again on PET-MAD alone, about three times as hard and from another seed. In rev-vdW-DF2 its top was over 0.1 eV lower (about 14% of a typical barrier) in 24, and that much higher in 11. Only 10 of the lower ones were converged saddles that lead to the products, and those were at most 0.5 eV lower.", "As a test of the program alone, VASP made r²SCAN+rVV10 single points on the same structures for 1099 steps of smaller fragments without spin. Its barriers differed from our DFT code's by a mean 0.004 eV (0.6% of their mean size), and by at most 0.03."], "outcome": "The top is a saddle that was converged on DFT's forces, with a negative curvature along its mode. DFT relaxations from its two sides gave the structures before and after it. Those could stop at 0.05 eV/Å, so either may be a shelf and no true minimum.", "top_above_the_reactants_eV": {"rev-vdW-DF2": 1.0, "r²SCAN+rVV10": 0.91, "optB88-vdW": 1.06, "RPBE": 1.07, "range": "0.16 eV, 16% of their mean size (0.15 eV without RPBE)"}, "reaction_energy_eV": {"rev-vdW-DF2": 0.04, "r²SCAN+rVV10": -0.11, "optB88-vdW": 0.05, "RPBE": 0.11, "range": "0.22 eV, of values near zero (0.16 eV without RPBE)", "signs": "differ"}, "rates": {"about": "By transition-state theory, at kT/h over the highest in free energy of the top and the two sides, with no tunnelling, diffusion or count of equivalent paths. Where two fragments meet, a constant is per site, and is to be multiplied by both coverages. The adsorbate's atoms vibrate harmonically on a rigid slab, with imaginary modes and those under 50 cm⁻¹ raised to that, which understates the entropy of what is loosely bound.", "°C": [200, 300, 400], "forward": {"rev-vdW-DF2_zero_point_change_to_the_top_eV": -0.07, "rev-vdW-DF2_prefactor_over_the_top_at_300_°C_per_s": "7.6e+12", "log10_rate_constant_per_s": {"rev-vdW-DF2": [2.9, 4.7, 5.9], "r²SCAN+rVV10": [3.9, 5.5, 6.7], "optB88-vdW": [2.2, 4.2, 5.5], "RPBE": [2.2, 4.1, 5.5], "range": [1.7, 1.4, 1.2], "range_without_RPBE": [1.7, 1.3, 1.2]}}, "backward": {"rev-vdW-DF2_zero_point_change_to_the_top_eV": -0.02, "rev-vdW-DF2_prefactor_over_the_top_at_300_°C_per_s": "4.6e+12", "log10_rate_constant_per_s": {"rev-vdW-DF2": [2.6, 4.4, 5.6], "r²SCAN+rVV10": [2.0, 3.9, 5.2], "optB88-vdW": [2.1, 4.0, 5.3], "RPBE": [2.6, 4.4, 5.7], "range": [0.6, 0.5, 0.5], "range_without_RPBE": [0.6, 0.5, 0.4]}}}, "in_rev-vdW-DF2": {"apart": {"CH3C(C)CH*": "C to 1 Al and 2 Ni; C to 1 Ni; C to 2 Al and 1 Ni", "CH3CCH*": "C to 1 Al and 2 Ni (×2)", "C*": "C to 3 Al and 2 Ni"}, "along_the_path": {"before": {"eV_against_the_top_on_the_structures_mesh": -0.69, "parting_C1–C2_Å": 1.46, "bonded": "C to 2 Al and 2 Ni; C to 1 Al and 1 Ni; C to 2 Al and 1 Ni"}, "top": {"eV_against_the_top_on_the_structures_mesh": 0.0, "parting_C1–C2_Å": 2.03, "bonded": "C to 3 Al and 2 Ni; C to 2 Al and 1 Ni (×2)"}, "after": {"eV_against_the_top_on_the_structures_mesh": -0.33, "parting_C1–C2_Å": 2.69, "bonded": "C to 3 Al and 2 Ni; C to 1 Al and 1 Ni; C to 2 Al and 1 Ni"}}, "at_the_top": {"bonds_to_the_slab_Å": {"C1–Ni(s)": [1.85, 1.86], "C1–Al(s)": [2.04, 2.1, 2.44], "C2–Ni(s)": [1.97], "C2–Al(s)": [2.37, 2.4], "C3–Ni(s)": [2.03], "C3–Al(s)": [2.12, 2.16]}, "own_bonds_Å": {"C2–C3": 1.43, "C3–H4": 1.1, "C2–C5": 1.51, "C5–H6": 1.1, "C5–H7": 1.1, "C5–H8": 1.1}, "bader_charge_e": -2.69, "bader_charges_e": {"C1": -1.63, "C2": -0.3, "C3": -0.91, "H4": 0.05, "C5": 0.04, "H6": 0.01, "H7": 0.02, "H8": 0.02}, "work_function_eV": {"clean": 4.89, "with_it": 4.27}, "d_band_centre_of_the_bonded_atoms_when_clean_eV": -1.53, "largest_move_of_a_slab_atom_Å": 0.38, "wavenumbers_cm-1": "324i 107 133 182 275 310 366 394 514 587 691 786 915 974 998 1124 1215 1340 1411 1424 2919 2976 2977 3031", "structure_Å": "C1 0.00 0.00 0.45; C2 0.09 -1.74 1.48; C3 1.26 -2.55 1.36; H4 1.72 -2.84 2.32; C5 -0.45 -1.45 2.86; H6 -1.29 -0.74 2.84; H7 -0.81 -2.39 3.31; H8 0.34 -1.04 3.51; Al(s) 0.02 0.01 -1.99; Al(s) -1.62 1.18 0.06; Al(s) 1.78 -1.01 -0.01; Ni(s) 1.05 1.44 -0.02; Ni(s) -1.06 -1.43 -0.08; Al(s) -0.04 -3.63 0.02; Ni(s) 2.41 -3.41 -0.08"}}, "run_times": ["a search for a fragment's poses with the learned potential PET-MAD (72 atoms): 187 s on 16 vCPUs (AMD EPYC).", "a search for a step's saddles with the learned potential PET-MAD (72 atoms): 616 s on 16 vCPUs (AMD EPYC).", "rev-vdW-DF2 search for a saddle and its ends in our DFT code, with the learned potential PET-MAD choosing the steps (72 atoms): 211 s on 16 vCPUs (AMD EPYC).", "rev-vdW-DF2 relaxation of a slab in our DFT code (64 atoms): 23 s on 16 vCPUs (AMD EPYC).", "rev-vdW-DF2 single point on a slab in our DFT code, with a search for lower electronic states, 3 runs (64 to 72 atoms): 11 to 148 s each on 16 vCPUs (AMD EPYC).", "r²SCAN+rVV10 single point on a slab in our DFT code, with a search for lower electronic states, 2 runs (64 to 72 atoms): 71 s each on 16 vCPUs (AMD EPYC).", "optB88-vdW single point on a slab in our DFT code, with a search for lower electronic states, 2 runs (64 to 72 atoms): 18 to 32 s each on 16 vCPUs (AMD EPYC).", "RPBE single point on a slab in our DFT code, with a search for lower electronic states, 2 runs (64 to 72 atoms): 17 to 21 s each on 16 vCPUs (AMD EPYC).", "searches for saddles and their ends with a learned potential, and not DFT (72 atoms): 36 s on one shared H100.", "rev-vdW-DF2 force constants of an adsorbate by finite differences in our DFT code, 2 runs (72 atoms): 190 to 193 s each on 16 vCPUs (AMD EPYC)."]}